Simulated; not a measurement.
{"formula": "CuScS2", "space_group": "P3m1", "property": "phonon spectrum", "method": {"name": "harmonic phonons by finite displacements in r²SCAN", "program": "The DFT code for the forces and phonopy 4.13 for the interpolation, with our own scripts for the force constants and sums", "known_error": "In our tests of r²SCAN on insulators without moments, the highest optical frequency at Γ, without any longitudinal shift, was typically 1.3% from the measured one (91 crystals) and the entropy at 298 K 1.2% (62), with nine in ten within about 6 and 4%, but one soft polar mode was 30% too low."}, "notes": ["The force constants are from frozen waves at 13 distinct wavevectors, on a superlattice that is at least 14 Å across.", "The LO–TO splitting is from Born charges and ε∞ found by perturbation theory with r²SCAN.", "The optical frequencies at Γ are without the shift of the longitudinal modes.", "The sums over the modes are given whether or not the crystal survives to each temperature, and leave out anharmonicity and thermal expansion.", "An instability between the calculated wavevectors could be missed, as could a weak one to a uniform strain.", "The Debye temperature is that of a Debye spectrum with the same mean frequency, and can lie far from the usual one, which rests on the sound waves.", "The dispersion's lines are in the reciprocal axes of the conventional cell, and run from Γ up to the wave that doubles the primitive cell. A point with * is interpolated, which is least sure for the lowest branches, and can make a real mode imaginary. At ζ = 0 the longitudinal modes have their shift for that direction.", "The remaining notes are on the crystal's structure and ground state.", "r²SCAN puts Cu's and Ag's filled d levels too high, so such a compound's gap is typically 0.6 to 1.1 eV too narrow, and can close."], "structure": {"cell": {"a": 3.735, "c": 5.997}, "sites": [["Cu", "1a", 0, 0, 0], ["Sc", "1b", "1/3", "2/3", 0.3989], ["S", "1a", 0, 0, 0.6232], ["S", "1c", "2/3", "1/3", 0.1401]], "relaxed_in": "r²SCAN", "starting_structure": "a measured one from the Crystallography Open Database"}, "values": {"has_imaginary_modes": false, "highest_frequency_cm-1": 399, "optical_frequencies_at_gamma_cm-1": [100, 100, 182, 238, 238, 252, 252, 293, 371], "highest_longitudinal_frequency_at_gamma_cm-1": 395, "frequencies_at_zone_boundary_cm-1": {"A": [49, 49, 102, 102, 128, 170, 241, 241, 250, 250, 290, 399], "M": [80, 110, 123, 137, 138, 224, 246, 268, 273, 279, 338, 364], "L": [80, 101, 117, 137, 139, 220, 244, 263, 274, 288, 329, 358]}, "dispersion_cm-1": {"(ζ, 0, 0)": {"ζ = 0": [0, 0, 0, 100, 104, 182, 238, 251, 252, 293, 347, 371], "ζ = 1/8*": [37, 43, 75, 102, 117, 182, 242, 254, 261, 284, 341, 371], "ζ = 1/4": [69, 74, 102, 113, 153, 192, 246, 260, 262, 281, 333, 370], "ζ = 3/8*": [78, 104, 109, 129, 151, 220, 246, 252, 270, 287, 334, 367], "ζ = 1/2": [80, 110, 123, 137, 138, 224, 246, 268, 273, 279, 338, 364]}, "(ζ, ζ, 0)": {"ζ = 0": [0, 0, 0, 100, 104, 182, 238, 251, 252, 293, 347, 371], "ζ = 1/6*": [73, 89, 104, 123, 154, 200, 244, 262, 271, 283, 329, 366], "ζ = 1/4": [85, 109, 112, 140, 163, 225, 242, 268, 271, 301, 328, 356], "ζ = 1/3*": [89, 111, 117, 138, 185, 225, 243, 261, 275, 316, 325, 350], "ζ = 1/2": [80, 110, 123, 137, 138, 224, 246, 268, 273, 279, 338, 364]}, "(0, 0, ζ)": {"ζ = 0": [0, 0, 0, 100, 100, 183, 238, 238, 252, 252, 310, 395], "ζ = 1/8*": [19, 19, 43, 100, 100, 182, 239, 239, 252, 252, 308, 396], "ζ = 1/4": [35, 35, 83, 101, 101, 179, 240, 240, 251, 251, 301, 397], "ζ = 3/8*": [45, 45, 101, 101, 115, 174, 240, 240, 250, 250, 293, 399], "ζ = 1/2": [49, 49, 102, 102, 128, 170, 241, 241, 250, 250, 290, 399]}}, "density_of_states": {"bin_width_cm-1": 20, "percent_of_modes": [0, 0, 1, 4, 8, 14, 7, 5, 2, 2, 3, 5, 10, 14, 7, 2, 7, 4, 4, 1]}, "mean_frequency_cm-1": 210, "mean_frequency_by_element_cm-1": {"Cu": 118, "Sc": 200, "S": 260}, "debye_temperature_of_the_mean_frequency_K": 402, "widest_gap_cm-1": 0, "zero_point_energy_meV_per_atom": 39.0, "vibrational_free_energy_meV_per_atom": {"50 K": 39, "100 K": 36, "200 K": 21, "298 K": -5, "600 K": -123, "1000 K": -340}, "vibrational_entropy_J_per_K_mol_atoms": {"50 K": 2.4, "100 K": 8.5, "200 K": 20.3, "298 K": 28.9, "600 K": 45.4, "1000 K": 58.0}, "isochoric_heat_capacity_J_per_K_mol_atoms": {"50 K": 5.3, "100 K": 12.9, "200 K": 20.3, "298 K": 22.6, "600 K": 24.3, "1000 K": 24.7}, "isochoric_specific_heat_at_298_K_J_per_g_K": 0.524, "mean_on_site_force_constant_N_per_m": {"Cu": 64, "Sc": 123, "S": 139}, "rms_displacement_along_one_axis_at_298_K_Å": {"Cu": 0.111, "Sc": 0.088, "S": 0.083}, "rms_displacement_along_one_axis_at_0_K_Å": {"Cu": 0.051, "Sc": 0.048, "S": 0.049}, "rms_displacement_by_axis_at_298_K_Å": {"Cu": {"c": 0.097, "perpendicular to c": 0.118}, "Sc": {"c": 0.095, "perpendicular to c": 0.084}, "S": {"c": 0.081, "perpendicular to c": 0.084}}}, "ground_state": {"method": "r²SCAN", "program": "dft", "energy_above_hull_meV_per_atom": 0, "magnetic_order": "none"}, "notes_on_the_results": {"notes": ["The zone's boundary is listed only where a wave doubles the cell. The softest mode there has 49% of its kinetic energy on Cu, 29% on S and 22% on Sc, and moves the atoms mostly perpendicular to c. Cu moves furthest.", "The spectrum has no gap wider than 6 cm⁻¹."]}, "run_times": {"this_property": ["r²SCAN single point, 9 runs (4 atoms, 576 k-points): 11 to 23 s each on 4 vCPUs (AMD EPYC), summing to 2.8 min.", "r²SCAN single point, 88 runs: from 9 s (8 atoms, 288 k-points) to 38 s (16 atoms, 144 k-points) on 16 vCPUs, summing to 29 min.", "r²SCAN DFPT permittivity and Born charges with their ground state (4 atoms, 243 k-points, further k-points of its own for the field's response): 18 s on 4 vCPUs (AMD EPYC).", "phonopy, phonon spectrum and thermal properties from given force constants (4 atoms): 2 s on 4 vCPUs (AMD EPYC).", "phonopy, phonon density of states from given force constants (4 atoms): 2 s on 4 vCPUs (AMD EPYC).", "phonopy, phonon dispersion from given force constants (4 atoms): 2 s on 4 vCPUs (AMD EPYC).", "Together these used 7.8 vCPU-hours."]}}